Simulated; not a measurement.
{"formula": "Na2MnGeO4", "space_group": "Pc", "property": "surface energy and band edges", "of": {"face": "(1 0 -1)", "terminations": ["half a plane of O, with Na2MnGe at 1.80 Å beneath it as cut", "half a plane of O, with O at 0.24 Å and 2 O at 0.48 Å beneath it as cut"]}, "method": {"name": "r²SCAN+U (U = 1.7 eV on Mn) on a slab", "program": "dft"}, "notes": ["The cut leaves half of one plane on each side, and a face that ends in a whole plane can have very different values.", "The cut breaks 7.3 Na–O (2.25 to 2.34 Å), 3.7 Mn–O (2.03 to 2.06 Å) and 1.2 Ge–O (1.76 Å) bonds per nm², for the two new faces together.", "The slab's two sides differ, so its energy and stress are their means, and any pair of numbers is in the order of the terminations.", "With a U, the d or f electrons at a face may have several states, and no other was sought.", "The slab is bare and stoichiometric. A learned potential (PET-OMat) chose its cut.", "The remaining notes are on the crystal's structure and ground state.", "In our tests on oxides of divalent Mn or Ni, the gap in r²SCAN with a U was mostly too narrow, by up to 1.8 eV.", "r²SCAN+U can choose the wrong magnetic order, or give one to a crystal that really has none."], "caution": "Some of these results are doubtful; see the notes after them.", "values": {"mean_surface_energy_J_per_m2": null, "ionisation_energy_eV": null, "electron_affinity_eV": null}, "structure": {"cell": {"a": 5.41, "b": 5.768, "c": 8.92, "beta": 127.16}, "sites": [["Na", "2a", 0, 0.1676, 0], ["Na", "2a", 0.2529, 0.3226, 0.7555], ["Mn", "2a", 0.7383, 0.32, 0.2478], ["Ge", "2a", 0.4872, 0.1813, 0.5021], ["O", "2a", 0.1435, 0.1995, 0.4823], ["O", "2a", 0.4131, 0.3004, 0.2967], ["O", "2a", 0.5941, 0.1125, 0.0217], ["O", "2a", 0.7799, 0.336, 0.7054]], "relaxed_in": "r²SCAN+U (U = 1.7 eV on Mn)", "starting_structure": "a calculated one from the Open Quantum Materials Database", "slab": {"atoms": 96, "thickness_A": 16.2, "surface_cell": {"a": 9.15, "b": 9.15, "gamma": 101.9}}}, "ground_state": {"method": "r²SCAN+U", "program": "dft", "energy_above_hull_meV_per_atom": 0, "magnetic_order": "antiferromagnetic"}, "notes_on_the_results": {"notes": ["As cut, the slab has an electric field inside, from a polar cut or from charge that passes between its sides, and it wasn't relaxed. Another termination of this face needn't have one. Such a field tilts a slab's levels, and makes its energy depend on its thickness. So its figures are unreliable, and none is given as a value."], "on_the_method": {"known_error": "None applies, since it gives no value."}}, "run_times": {"this_property": ["The learned potential PET-OMat, first guess at the structure, which DFT may not use (32 atoms): 11 s on 4 vCPUs (AMD EPYC).", "The learned potential PET-OMat, screening and relaxations of candidate slabs, 5 runs: from 2.1 min (at most 96 atoms, 1 face) to 7.8 min (at most 200 atoms, 5 faces) on 16 vCPUs, summing to 22 min.", "r²SCAN+U relaxation in a fixed cell, 4 runs (4 k-points, spin-polarised, cell with vacuum, 5 steps): from 33 s (64 atoms) to 4.2 min (160 atoms) on 16 vCPUs (AMD EPYC), summing to 8.1 min.", "r²SCAN+U single point, 22 runs (spin-polarised): from 26 s (32 atoms, 36 k-points) to 18 min (96 atoms, 36 k-points, cell with vacuum) on 16 vCPUs (AMD EPYC), summing to 1.9 h.", "r²SCAN+U single point, 2 runs (160 atoms, spin-polarised, cell with vacuum): 20 min (30 k-points) and 21 min (35 k-points) on 32 vCPUs (AMD EPYC).", "r²SCAN+U single point with band energies, 3 runs (spin-polarised): from 15 s (32 atoms, 16 k-points, bands at 1 k-point) to 13 min (160 atoms, 6 k-points, bands at 14 k-points, cell with vacuum) on 16 vCPUs (AMD EPYC), summing to 18 min.", "HSE06 single point, 3 runs (spin-polarised): from 47 s (32 atoms, 16 k-points) to 7.9 min (96 atoms, 4 k-points, cell with vacuum) on 16 vCPUs (AMD EPYC), summing to 11 min.", "Together these used 68 vCPU-hours.", "These runs were for 7 cuts of its faces together."]}}